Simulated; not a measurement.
{"formula": "Rb2DyYS4", "space_group": "P2/m", "property": "refractive index and optical absorption", "method": {"name": "r²SCAN+rVV10 by independent particles, moved to HSE06's gap, without excitons, local fields, phonons or spin–orbit coupling", "program": "our DFT code", "known_error": "We have no test with 4f electrons held in the core, and in our tests on 54 other crystals with direct gaps over 1.2 eV, it missed the refractive index measured below the gap by 3% on average."}, "notes": ["The 4f electrons of Dy are held in the core, so every transition from or to them is missing, and the real crystal can absorb light below these onsets.", "The onsets share the error of HSE06's gap. In our tests on six semiconductors with 4f electrons in the core, HSE06's gap was narrower than the measured one, mostly an edge of absorption, by 0.35 eV on average and by up to 0.6.", "The remaining notes are on the crystal's structure and ground state.", "Dy is calculated as trivalent, with its 4f electrons held in the core, so their moment and levels are left out. Its PAW file is pslibrary's, regenerated with an added f projector that was set by agreement with VASP.", "The gap in r²SCAN+rVV10 is usually too narrow, but the 4f levels that are left out, above all Pr's and Tb's, can really lie inside a wide gap, and make the real one narrower still."], "values": {"refractive_index_at_long_wavelengths": 2.15, "electronic_permittivity": 4.6, "refractive_index_at_589_nm": 2.24, "refractive_index_at_589_nm_by_polarisation": {"perpendicular to the ab plane": 2.17, "along a": 2.28, "along b": 2.28}, "birefringence_at_long_wavelengths": 0.082, "birefringence_at_589_nm": 0.104, "abbe_number": 16, "onset_of_direct_absorption_at_1_per_μm_eV": 3.87, "onset_above_band_gap_eV": 0.65, "onset_of_direct_absorption_at_10_per_μm_eV": 3.94, "direct_absorption_at_589_nm_per_μm": 0, "efficiency_of_an_ideal_solar_cell_0.5_μm_thick_by_direct_absorption_percent": 0.1}, "structure": {"cell": {"a": 7, "b": 4.041, "c": 7.959, "beta": 107.05}, "sites": [["Rb", "1a", 0, 0, 0], ["Rb", "1e", 0.5, 0.5, 0], ["Dy", "1f", 0, 0.5, 0.5], ["Y", "1g", 0.5, 0, 0.5], ["S", "2m", 0.2308, 0, 0.6938], ["S", "2n", 0.2683, 0.5, 0.306]], "relaxed_in": "r²SCAN+rVV10", "starting_structure": "a calculated one from the Alexandria database"}, "ground_state": {"method": "r²SCAN+rVV10", "program": "our DFT code", "energy_above_hull_meV_per_atom": 0, "magnetic_order_without_4f_moments": "none"}, "notes_on_the_results": {"notes": ["Every transition is moved up by 0.60 eV, which makes the least direct gap 3.23 eV, as in HSE06. That is also its band gap, to within 0.02 eV.", "The transition across r²SCAN+rVV10's least direct gap, at Γ, is forbidden or nearly so: its Kane energy 2|p|²/m is under 0.01 eV. The first transition at that point whose mean Kane energy is 1 eV or more lies 0.68 eV higher.", "Direct absorption that is under 1 per μm, but can still matter in a thick piece, begins at the least direct gap of 3.23 eV.", "The polarisations' onsets lie close together: their spread, from where one reaches 1 per μm to where all do, is 0.01 eV.", "Up to 10 eV, the mean ε₂, smoothed by 0.1 eV, has peaks of 6.8 at 4.6 eV, 7.4 at 7.0 eV and 7.0 at 8.1 eV."]}, "run_times": {"this_property": ["Our DFT code, HSE06 single point with band energies (8 atoms, 50 k-points, bands at 6 k-points): 72 s on 16 vCPUs (Intel Xeon).", "Our DFT code, r²SCAN+rVV10 single point with independent-particle optics (8 atoms, 80 k-points, 82 bands, k·p interpolation between the k-points): 32 s on 4 vCPUs (AMD EPYC).", "Our DFT code, r²SCAN+rVV10 single point with independent-particle optics (8 atoms, 80 k-points, 1 k-point for the optics, 28 empty bands): 16 s on 4 vCPUs (AMD EPYC).", "Together these used 22 vCPU-minutes."]}}